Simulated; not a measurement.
{"formula": "Ca2Ge", "space_group": "Fm-3m", "property": "point defect", "of": {"defect": "Yb on Ca's site"}, "method": {"name": "r²SCAN supercell at one k-point, searched from several starting structures in PBEsol, corrected for its size, and set against HSE06's band edges", "program": "VASP 6.6.1, with our DFT code for the band edges and the permittivity, and pydefect 0.10.1 for the correction", "known_error": "Levels of a 4f shell weren't checked against measurement, but in r²SCAN Eu's lay 1.1 and 2.9 eV nearer the valence band, in two crystals, than an empirical model of spectra puts them; formation energies were 0.5 eV off for Schottky and Frenkel pairs, nearly all in halides, and a like calculation of neutral oxygen vacancies was 0.8 eV off."}, "notes": ["An electron that might trap itself beside it wasn't sought. Only the nearest neighbours are listed, so longer bonds may be left out."], "caution": "Some of these results are doubtful; see the notes after them.", "values": {"stable_charges": null, "transition_levels": null, "formation_energy_with_fermi_level_at_valence_band_top_eV": null, "formation_energy_with_fermi_level_in_mid_gap_eV": null}, "structure": {"cell": {"a": 7.172}, "sites": [["Ca", "8c", 0.25, 0.25, 0.25], ["Ge", "4a", 0, 0, 0]], "relaxed_in": "r²SCAN", "starting_structure": "a calculated one from the Materials Project"}, "ground_state": {"method": "r²SCAN", "program": "our DFT code", "energy_above_hull_meV_per_atom": 0, "magnetic_order": "none"}, "notes_on_the_results": {"notes": ["Charges from +4 to −2 were calculated, in a supercell of 48 atoms whose images lie 12.4 Å apart. There, at one mean-value k-point, away from Γ, VASP relaxed 21 defect structures with PBEsol, and then, with r²SCAN, the best at each charge that the defect held. A relaxation stops, often at its first step in the second functional, once it is predicted to gain under 4 meV more in the first or 8 meV in the second, and that gain is counted. One that runs out of steps may have up to 50 meV left. The size correction (after Kumagai and Oba) uses a static permittivity of 15.9.", "The band edges are HSE06's, by our DFT code, 1.0 eV apart. Aligned by the mean electrostatic potential, HSE06's valence-band top lies 0.20 eV below r²SCAN's, and its conduction-band bottom 0.02 eV above r²SCAN's, whose gap is 0.81 eV with the supercell's settings. Unless it is said below, a deep level stays put while those edges move, so its depth changes by that edge's shift.", "The defect's levels aren't settled, since at a charge of +2 a run didn't finish or didn't settle.", "The study goes on without counting those runs of the defect, so none of the numbers below is settled. That leaves no calculated state at a charge of +2, though one there may be stable. It may lie far lower, so any formation energy below may be far too high, and any charge beyond those that were calculated is a guess. As the Fermi level rises through the gap, the defect's charge goes from +1 to 0. (+1/0) lies 0.51 eV above the valence-band top and 0.52 eV below the conduction-band bottom.", "At a charge of 0, it has 4 Ge at 3.06 Å and 6 Ca at 3.59 Å, where Ca had 4 Ge at 3.11 Å and 6 Ca at 3.59 Å. At a charge of +1, with one unpaired electron and 66% of the atoms' spin on one Yb, it has 4 Ge at 3.04 Å and 6 Ca at 3.60 Å, where Ca had 4 Ge at 3.11 Å and 6 Ca at 3.59 Å.", "Formation energy, not settled: 0.10 eV with the Fermi level in mid-gap (−0.41 eV at the valence-band top and 0.10 eV at the conduction-band bottom), under the conditions of growth that favour the defect most, with chemical potentials, counted from the elements at 0 K, of −0.36 eV for Yb and −0.35 eV for Ca, in equilibrium with solid CaYbGe from OQMD. Where the energy is below zero, the defect would form until it had moved the Fermi level.", "At a charge of +1 the defect can capture an electron from the conduction-band bottom, which frees 0.52 eV. Its luminescence isn't settled, since its levels aren't, so these numbers are only for information. The atoms then move, by 0.5 amu^½ Å in mass-weighted distance, and give 0.07 eV to phonons, so the emission peaks at 0.45 eV. Of that relaxation, 0.05 eV is the correction for the cell's size, mostly for the ions' polarisation beyond it. The motion and its forces are only those within the cell. They relax too little within the cell for the phonons' energy to be told from noise, but by a classical estimate the band is 0.14 eV wide at half its height at 300 K. As it came, that energy is 21 meV, for a Huang–Rhys factor of 3.3, which is only for information. The two states' parabolas cross 0.74 eV up, which is the classical barrier to capture without light. Any error in HSE06's gap passes into these energies.", "At a charge of +2 at least one starting structure didn't settle, or rearranged the whole cell, and is left out. Where Yb has a partly filled d or f shell, its levels are less sure, since r²SCAN misplaces such a shell. Spin–orbit coupling is left out, though it is strong in the f shell of Yb. Not every starting structure settled in the search for a distortion that traps a hole at a charge of 0, so a lower state at a charge of +1 may have been missed.", "These further numbers aren't settled. At a charge of +1 the search for a trapped hole found one that is bound by 0.92 eV, but its level reached the gap's other edge, where this method can't follow it. The distortion that traps the hole costs 0.06 eV, so that its light would peak at 0.05 eV.", "The remaining notes are on the crystal's structure and ground state.", "At its size, the gap in r²SCAN is typically 20 to 40% too narrow, by our tests, and can be under half the real one."]}, "run_times": {"this_property": ["Our DFT code, r²SCAN single point (3 atoms, 5×5×5 k-mesh): 4 s on 4 vCPUs (Intel Xeon).", "Our DFT code, HSE06 single point with band energies (3 atoms, 6×6×6 k-mesh, bands at 2 k-points): 12 s on 16 vCPUs (Intel Xeon).", "Our DFT code, r²SCAN single point with band energies (3 atoms, 6×6×6 k-mesh, bands at 4 k-points): 5 s on 4 vCPUs (Intel Xeon).", "Our DFT code, r²SCAN DFPT Γ-point phonons, permittivity and Born charges with their ground state (3 atoms, 6×6×6 k-mesh, further k-points of its own for the field's response): 25 s on 4 vCPUs (Intel Xeon).", "pydefect, finite-size charge corrections, 23 runs: 1 to 3 s each on 4 vCPUs, summing to 52 s.", "Its runs, timed or not, include those on the perfect crystal, and any on an element, but not those behind its hull of competing phases."]}}